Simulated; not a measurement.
{"material": "amorphous Sn₆₂In₂₄Ga₈Si₆ oxide", "family": "amorphous oxide semiconductors", "design": {"base": "Sn", "second": "Ga", "second_percent": 8, "third": "Si", "third_percent": 6, "fourth": "In", "fourth_percent": 24}, "nominal_atomic_percent": {"Ga": 2.82, "In": 8.45, "O": 64.79, "Si": 2.11, "Sn": 21.83}, "method": "One cell of this glass, which learned potentials quenched from the melt and DFT then relaxed. One cell's values scatter about the glass's. Springs kept the hot anions from pairing. So fast a quench leaves more disorder than a real glass has, and the composition may really crystallise or unmix. VASP then calculated the cells in r²SCAN+rVV10 at one k-point, without spin. A cell counts as relaxed if no force is over 0.15 eV/Å. A learned potential proposes how the ions follow a strain or a field, and directions in which it slides are pinned. That can leave one cell's modulus a fifth too high. The moduli are Voigt's averages, an upper bound. Neighbours are counted within 1.32 times the cation's usual distance to its three nearest anions, and their means are over the cations. The mean bond length averages each kind of bond's median. The formation energy is from the elements' crystals and molecules, whose runs had their own cutoff and k-meshes, with no correction. The electrons' responses are plain r²SCAN's. ε∞ is from our DFT code, by perturbation theory on a 3×3×3 mesh, with the cells as VASP had relaxed them. The ions' part of κ is VASP's, with Born charges from a finite field at one k-point. The spectrum is VASP's, of independent electrons on a 3×3×3 mesh, with the empty bands raised by HSE06's shift. Tauc's line is fitted where α is 30,000 to 200,000 per cm, and no gap is given where it ends well below the cells' lowest transitions. The index is at 633 nm, from our DFT code's ε∞, with that spectrum's dispersion.", "check_against_measurements": {"summary": "Against measurements on dense films and bulk glasses of oxides and oxynitrides, this method's mean error, and its root-mean-square error in a change, were: density 1% low and 5% (45 cases); Young's modulus 18% low and 21% (29 cases); index 1% high and 3% (34 cases); dielectric constant κ 3% low and 37% (76 cases); Tauc gap 13% low and 23% (31 cases, and 1 with no value). Over amorphous materials of all sorts, they were 1% high and 2% for 50 bond lengths, and 1% high and 13% for 53 coordination numbers. No formation energy or thermal conductivity was compared. Those cases had ε∞ from VASP's finite field at one k-point, so the index and κ with our DFT code's ε∞ haven't been compared with measurements.", "properties": {"density": {"bar": "met", "least_change_taken_as_resolved": "12%"}, "Young's modulus": {"bar": "missed, with an error in a change of 21% (23% among films), against a bar of 11% and 64% for predicting no change", "least_change_taken_as_resolved": "26%"}, "refractive index": {"bar": "missed, with an error in a change of 4.1% among films, against a bar of 3.5% and 19% for predicting no change", "least_change_taken_as_resolved": "7%"}, "dielectric constant κ": {"bar": "missed, with an error in a change of 37% (45% among films), against a bar of 15% and 90% for predicting no change", "least_change_taken_as_resolved": "57%"}, "mean bond length": {"bar": "missed, with an error in a change of 2.7% among films, against a bar of 2% and 22% for predicting no change", "least_change_taken_as_resolved": "4%"}, "mean coordination number": {"bar": "missed, with an error in a change of 13% (15% among films), against a bar of 10% and 69% for predicting no change", "least_change_taken_as_resolved": "17%"}}}, "atoms_in_the_cell": {"Ga": 3, "In": 9, "O": 66, "Si": 2, "Sn": 22}, "density_g_per_cm3": 6.212, "youngs_modulus_gpa": 105.892, "mean_coordination": 5.528, "mean_bond_length_angstrom": 2.059, "formation_energy_ev_per_atom": -1.831, "static_dielectric_constant": 12.687, "refractive_index": 2.067, "bulk_modulus_gpa": 101.194, "shear_modulus_gpa": 39.941, "electronic_dielectric_constant": 4.076, "hse06_gap_between_levels_at_gamma_ev": 2.487, "failures": [], "structure_from_the_learned_potential": {"cubic_cell_side_angstrom": 11.014, "positions_angstrom": {"Ga": [[1.754, 0.304, 2.157], [2.121, 4.399, 6.363], [6.145, 2.421, 5.359]], "In": [[3.562, 5.932, 1.668], [8.891, 4.348, 4.877], [6.042, 5.706, 10.491], [3.9, 7.592, 8.798], [7.282, 6.54, 7.373], [8.146, 6.979, 2.872], [0.378, 9.554, 4.181], [10.468, 10.24, 0.268], [3.335, 10.355, 6.338]], "O": [[8.129, 10.873, 5.828], [5.874, 6.97, 8.896], [4.503, 3.239, 5.18], [2.754, 7.921, 1.721], [4.553, 4.3, 0.299], [9.367, 2.36, 4.071], [8.968, 6.18, 5.965], [3.17, 8.255, 7.044], [3.736, 4.666, 3.228], [6.2, 6.408, 3.311], [5.336, 9.882, 5.48], [6.447, 1.717, 7.041], [7.735, 6.295, 0.752], [2.146, 0.181, 8.216], [9.152, 5.162, 2.96], [2.235, 9.349, 4.982], [1.771, 3.877, 10.52], [0.061, 5.191, 8.484], [0.361, 2.132, 9.1], [3.178, 9.166, 10.115], [7.585, 8.607, 4.154], [7.433, 3.053, 2.087], [0.76, 0.56, 3.832], [10.031, 5.237, 10.861], [3.918, 7.203, 4.044], [3.453, 5.568, 5.962], [9.752, 7.744, 1.746], [7.58, 8.722, 7.196], [10.097, 2.803, 1.205], [6.587, 1.161, 4.075], [1.439, 5.72, 1.295], [10.592, 10.65, 9.091], [6.487, 0.656, 1.549], [0.318, 7.632, 10.687], [10.282, 3.464, 6.289], [8.752, 2.197, 9.041], [2.448, 3.351, 7.757], [3.563, 1.863, 10.262], [3.471, 10.771, 1.684], [10.9, 8.49, 7.626], [0.615, 9.663, 1.992], [4.733, 10.681, 7.9], [9.05, 10.607, 3.388], [6.216, 1.631, 10.128], [4.642, 2.209, 2.358], [5.863, 6.763, 5.893], [7.226, 3.948, 10.733], [0.11, 0.789, 6.732], [4.873, 7.099, 0.523], [8.819, 9.133, 10.461], [8.862, 0.472, 0.776], [5.33, 4.125, 8.705], [6.862, 4.115, 5.138], [1.621, 3.205, 4.942], [5.442, 10.056, 10.648], [9.841, 8.962, 5.261], [2.871, 5.882, 9.459], [7.712, 10.735, 8.756], [1.083, 0.518, 0.34], [8.975, 7.1, 8.762], [1.039, 6.001, 6.15], [3.561, 0.816, 4.383], [1.887, 2.236, 2.13], [0.865, 7.433, 3.867], [5.387, 9.327, 2.676], [8.066, 4.506, 7.946]], "Si": [[8.583, 9.791, 4.729], [0.574, 0.689, 8.287]], "Sn": [[4.23, 8.979, 0.945], [0.035, 1.929, 5.104], [1.017, 5.727, 10.294], [9.95, 3.512, 8.275], [6.583, 10.575, 7.038], [9.181, 9.281, 8.332], [10.469, 6.661, 7.148], [2.422, 7.323, 5.355], [3.734, 0.028, 9.594], [8.23, 1.265, 2.694], [5.076, 5.243, 4.733], [5.788, 2.699, 0.818], [9.286, 7.165, 10.796], [5.013, 0.288, 3.049], [3.484, 3.737, 9.38], [0.801, 7.565, 1.876], [3.174, 2.758, 3.667], [6.944, 2.938, 8.68], [8.769, 4.287, 1.139], [7.242, 10.952, 10.715], [0.802, 2.453, 0.366], [5.623, 8.17, 4.392]]}}, "structure_relaxed_by_dft": {"cubic_cell_side_angstrom": 10.991, "positions_angstrom": {"Ga": [[1.766, 0.295, 2.145], [2.101, 4.395, 6.341], [6.125, 2.402, 5.362]], "In": [[3.566, 5.945, 1.695], [8.873, 4.336, 4.87], [6.032, 5.701, 10.472], [3.893, 7.599, 8.744], [7.253, 6.516, 7.359], [8.123, 6.947, 2.874], [0.328, 9.552, 4.154], [10.473, 10.216, 0.238], [3.298, 10.362, 6.297]], "O": [[8.111, 10.855, 5.85], [5.855, 6.964, 8.876], [4.48, 3.219, 5.18], [2.738, 7.929, 1.708], [4.551, 4.301, 0.315], [9.346, 2.349, 4.058], [8.931, 6.175, 5.938], [3.151, 8.26, 6.995], [3.735, 4.653, 3.227], [6.179, 6.366, 3.313], [5.311, 9.872, 5.455], [6.408, 1.706, 7.053], [7.709, 6.286, 0.764], [2.133, 0.183, 8.188], [9.139, 5.133, 2.949], [2.195, 9.35, 4.943], [1.776, 3.893, 10.493], [0.068, 5.203, 8.459], [0.371, 2.138, 9.077], [3.154, 9.145, 10.09], [7.574, 8.571, 4.17], [7.435, 3.019, 2.071], [0.759, 0.577, 3.812], [10.011, 5.235, 10.825], [3.892, 7.203, 4.008], [3.439, 5.569, 5.938], [9.723, 7.721, 1.752], [7.535, 8.702, 7.177], [10.116, 2.795, 1.163], [6.589, 1.139, 4.084], [1.44, 5.721, 1.286], [10.554, 10.642, 9.064], [6.504, 0.598, 1.575], [0.305, 7.643, 10.665], [10.276, 3.47, 6.281], [8.748, 2.17, 8.999], [2.465, 3.329, 7.723], [3.555, 1.872, 10.239], [3.489, 10.75, 1.681], [10.892, 8.466, 7.69], [0.606, 9.654, 1.983], [4.701, 10.643, 7.886], [9.066, 10.552, 3.436], [6.218, 1.621, 10.135], [4.653, 2.189, 2.36], [5.831, 6.751, 5.888], [7.232, 3.945, 10.701], [0.1, 0.786, 6.701], [4.885, 7.095, 0.54], [8.776, 9.126, 10.449], [8.878, 0.465, 0.798], [5.325, 4.119, 8.688], [6.847, 4.098, 5.131], [1.61, 3.21, 4.906], [5.435, 10.027, 10.615], [9.831, 8.923, 5.331], [2.867, 5.892, 9.418], [7.681, 10.722, 8.747], [1.138, 0.494, 0.292], [8.928, 7.085, 8.75], [1.021, 5.997, 6.121], [3.558, 0.807, 4.375], [1.902, 2.234, 2.104], [0.835, 7.416, 3.854], [5.39, 9.282, 2.668], [8.049, 4.491, 7.922]], "Si": [[8.567, 9.741, 4.779], [0.564, 0.696, 8.259]], "Sn": [[4.232, 8.961, 0.935], [0.036, 1.935, 5.086], [1.018, 5.741, 10.266], [9.93, 3.522, 8.267], [6.546, 10.555, 7.036], [9.141, 9.274, 8.307], [10.434, 6.67, 7.117], [2.395, 7.323, 5.316], [3.704, 0.031, 9.578], [8.227, 1.224, 2.703], [5.067, 5.218, 4.738], [5.782, 2.702, 0.823], [9.249, 7.158, 10.776], [5.02, 0.263, 3.059], [3.477, 3.748, 9.354], [0.792, 7.559, 1.87], [3.169, 2.75, 3.648], [6.937, 2.924, 8.673], [8.771, 4.258, 1.129], [7.241, 10.908, 10.714], [0.845, 2.429, 0.332], [5.604, 8.147, 4.389]]}}, "run_times": ["r²SCAN response to a field in our DFT code, 4 runs (100 to 102 atoms): 29 to 39 s each on one H100."]}